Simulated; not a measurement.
{"formula": "AlCl3", "space_group": "C2/m", "property": "Bader charges", "method": {"name": "r²SCAN+rVV10, with Bader's analysis of the density", "program": "our DFT code", "known_error": "In our tests on over 100 crystals, our DFT code's and VASP's mean charges of an element differed by 0.01 e in the median, and by about 0.3 e at most, in perchlorates, where our DFT code's match a calculation with all the electrons."}, "notes": ["A Bader charge is not an oxidation state: in a salt it's usually smaller, and in an alloy it also counts how the atoms share the space.", "Our own script averages the atoms' charges, and gives any maximum of the density on a bond between two like atoms of a non-metal or metalloid to those atoms.", "The remaining notes are on the crystal's structure and ground state.", "The gap of a halide in r²SCAN+rVV10 is typically 25 to 35% too narrow, by our tests."], "structure": {"cell": {"a": 5.924, "b": 10.254, "c": 6.12, "beta": 108.36}, "sites": [["Al", "4g", 0, 0.1665, 0], ["Cl", "4i", 0.2165, 0, 0.2294], ["Cl", "8j", 0.2478, 0.1783, 0.7727]], "relaxed_in": "r²SCAN+rVV10", "starting_structure": "a measured one from the Crystallography Open Database"}, "values": {"mean_charges_e": {"Al": 2.47, "Cl": -0.82}, "mean_basin_volumes_Å3": {"Al": 4.1, "Cl": 28.0}}, "ground_state": {"method": "r²SCAN+rVV10", "program": "our DFT code", "energy_above_hull_meV_per_atom": 0, "magnetic_order": "none"}, "run_times": {"this_property": ["Our DFT code, r²SCAN+rVV10 single point with Bader charges (8 atoms, 240 k-points): 20 s on 4 vCPUs (AMD EPYC)."]}}